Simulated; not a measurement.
{"material": "amorphous Si₈₈Al₁₂ oxynitride with 69% N", "family": "silicate glasses and oxynitrides", "design": {"base": "Si", "second": "Al", "second_percent": 12, "third": null, "third_percent": 0, "fourth": null, "fourth_percent": 0, "nitrogen": 69}, "nominal_atomic_percent": {"Al": 4.91, "N": 40.75, "O": 18.31, "Si": 36.03}, "method": "One cell of this glass, which learned potentials quenched from the melt and DFT then relaxed. One cell's values scatter about the glass's. Springs kept the hot anions from pairing. So fast a quench leaves more disorder than a real glass has, and the composition may really crystallise or unmix. VASP then calculated the cells in r²SCAN+rVV10 at one k-point, without spin. A cell counts as relaxed if no force is over 0.15 eV/Å. A learned potential proposes how the ions follow a strain or a field, and directions in which it slides are pinned. That can leave one cell's modulus a fifth too high. The moduli are Voigt's averages, an upper bound. Neighbours are counted within 1.32 times the cation's usual distance to its three nearest anions, and their means are over the cations. The mean bond length averages each kind of bond's median. The formation energy is from the elements' crystals and molecules, whose runs had their own cutoff and k-meshes, with no correction. The electrons' responses are plain r²SCAN's. The spectrum is of independent electrons on a finer mesh, with the empty bands raised by HSE06's shift. Tauc's line is fitted where α is 30,000 to 200,000 per cm, and no gap is given where it ends well below the cells' lowest transitions. The index is at 633 nm, from ε∞ in a finite field, with that spectrum's dispersion.", "check_against_measurements": {"summary": "Against measurements on dense films and bulk glasses of oxides and oxynitrides, this method's mean error, and its root-mean-square error in a change, were: density 1% low and 5% (45 cases); Young's modulus 18% low and 21% (29 cases); index 1% high and 3% (34 cases); dielectric constant κ 3% low and 37% (76 cases); Tauc gap 13% low and 23% (31 cases, and 1 with no value). Over amorphous materials of all sorts, they were 1% high and 2% for 50 bond lengths, and 1% high and 13% for 53 coordination numbers. No formation energy or thermal conductivity was compared.", "properties": {"density": {"bar": "met", "least_change_taken_as_resolved": "12%"}, "Young's modulus": {"bar": "missed, with an error in a change of 21% (23% among films), against a bar of 11% and 64% for predicting no change", "least_change_taken_as_resolved": "26%"}, "refractive index": {"bar": "missed, with an error in a change of 4.1% among films, against a bar of 3.5% and 19% for predicting no change", "least_change_taken_as_resolved": "7%"}, "dielectric constant κ": {"bar": "missed, with an error in a change of 37% (45% among films), against a bar of 15% and 90% for predicting no change", "least_change_taken_as_resolved": "45%"}, "Tauc gap": {"bar": "missed, with an error in a change of 23%, against a bar of 9% and 39% for predicting no change", "least_change_taken_as_resolved": "26%"}, "mean bond length": {"bar": "missed, with an error in a change of 2.7% among films, against a bar of 2% and 22% for predicting no change", "least_change_taken_as_resolved": "4%"}, "mean coordination number": {"bar": "missed, with an error in a change of 13% (15% among films), against a bar of 10% and 69% for predicting no change", "least_change_taken_as_resolved": "17%"}}}, "atoms_in_the_cell": {"Al": 5, "N": 41, "O": 18, "Si": 36}, "density_g_per_cm3": 3.01, "youngs_modulus_gpa": 221.046, "mean_coordination": 4.073, "mean_bond_length_angstrom": 1.732, "formation_energy_ev_per_atom": -1.611, "static_dielectric_constant": 8.469, "refractive_index": 1.915, "tauc_gap_ev": 5.117, "bulk_modulus_gpa": 154.081, "shear_modulus_gpa": 87.654, "electronic_dielectric_constant": 3.583, "hse06_gap_between_levels_at_gamma_ev": 4.721, "failures": [], "structure_from_the_learned_potential": {"cubic_cell_side_angstrom": 10.349, "positions_angstrom": {"Al": [[5.448, 0.034, 5.366], [3.412, 1.404, 4.647], [5.208, 2.914, 2.866], [6.936, 7.81, 7.03], [6.96, 5.203, 6.662]], "N": [[5.299, 1.765, 4.649], [2.004, 4.464, 4.239], [2.505, 8.066, 7.393], [1.82, 7.008, 2.714], [4.227, 9.406, 9.512], [5.053, 8.166, 1.597], [3.166, 2.18, 2.952], [2.763, 7.015, 5.224], [8.648, 5.214, 2.534], [5.55, 3.887, 9.367], [6.269, 5.961, 0.768], [8.433, 7.797, 1.004], [9.878, 4.649, 8.38], [3.478, 10.226, 5.877], [4.438, 6.1, 3.347], [1.351, 9.139, 4.677], [2.685, 4.932, 7.074], [10.293, 1.999, 9.626], [0.397, 6.108, 6.393], [7.552, 9.996, 2.397], [0.456, 5.902, 0.602], [9.377, 0.349, 5.085], [8.445, 2.603, 3.899], [2.447, 8.084, 0.137], [10.082, 2.98, 6.272], [8.659, 8.083, 6.249], [6.053, 6.612, 5.912], [6.875, 7.17, 3.203], [7.191, 8.652, 8.761], [6.423, 3.444, 6.797], [9.464, 9.73, 10.105], [6.8, 9.873, 6.48], [8.585, 5.204, 5.569], [4.311, 6.413, 8.938], [0.757, 1.701, 3.948], [2.518, 2.261, 5.995], [10.345, 9.384, 2.62], [6.393, 4.391, 4.111], [4.13, 1.67, 0.326], [0.65, 3.44, 1.888], [6.025, 1.122, 8.673]], "O": [[5.427, 9.327, 4.028], [9.877, 7.129, 4.018], [1.731, 6.172, 8.869], [8.77, 0.263, 7.756], [9.208, 1.331, 1.663], [1.493, 1.064, 1.094], [3.408, 10.046, 1.943], [4.611, 3.92, 1.587], [7.972, 2.723, 8.688], [3.376, 5.923, 1.041], [4.276, 4.076, 5.245], [3.412, 1.349, 8.25], [9.589, 7.268, 8.887], [6.549, 2.163, 2.05], [7.008, 5.931, 8.304], [1.043, 0.339, 7.773], [2.983, 3.936, 9.706], [8.986, 3.974, 0.359]], "Si": [[2.785, 6.067, 3.818], [9.699, 2.07, 4.974], [4.814, 6.429, 1.69], [3.794, 8.947, 0.815], [5.866, 6.197, 4.291], [9.444, 6.79, 5.522], [4.457, 0.705, 9.286], [9.007, 9.418, 1.529], [9.307, 3.332, 9.251], [6.412, 2.807, 8.363], [3.315, 7.99, 8.93], [8.112, 4.311, 3.94], [7.069, 10.23, 8.162], [1.634, 3.06, 3.261], [0.141, 5.99, 9.248], [4.336, 3.367, 0.121], [3.035, 1.201, 1.547], [6.248, 8.775, 2.769], [7.835, 1.427, 2.6], [2.654, 8.684, 5.724], [9.918, 4.715, 1.483], [0.72, 8.056, 3.45], [9.962, 4.559, 6.647], [2.751, 3.892, 5.758], [0.362, 0.034, 4.009], [8.59, 8.272, 9.69], [3.079, 5.188, 8.694], [5.851, 5.644, 9.451], [8.542, 9.746, 6.157], [7.62, 6.496, 1.807], [2.432, 0.967, 7.059], [5.67, 3.273, 5.342], [0.199, 2.011, 0.988], [10.112, 0.459, 8.875], [2.025, 6.499, 6.692], [1.94, 6.715, 1.045]]}}, "structure_relaxed_by_dft": {"cubic_cell_side_angstrom": 10.348, "positions_angstrom": {"Al": [[5.453, 0.027, 5.359], [3.428, 1.399, 4.65], [5.202, 2.891, 2.861], [6.932, 7.812, 7.038], [6.957, 5.209, 6.663]], "N": [[5.306, 1.762, 4.644], [1.997, 4.467, 4.237], [2.526, 8.057, 7.391], [1.82, 7.011, 2.71], [4.234, 9.406, 9.511], [5.061, 8.162, 1.591], [3.168, 2.178, 2.959], [2.758, 7.024, 5.221], [8.643, 5.208, 2.539], [5.549, 3.893, 9.372], [6.275, 5.958, 0.768], [8.435, 7.796, 1.003], [9.891, 4.647, 8.382], [3.495, 10.222, 5.885], [4.432, 6.108, 3.349], [1.363, 9.148, 4.664], [2.679, 4.927, 7.076], [10.289, 1.994, 9.624], [0.393, 6.106, 6.385], [7.556, 9.988, 2.396], [0.456, 5.9, 0.605], [9.372, 0.35, 5.08], [8.431, 2.598, 3.9], [2.451, 8.086, 0.136], [10.08, 2.982, 6.276], [8.651, 8.078, 6.241], [6.047, 6.619, 5.92], [6.867, 7.169, 3.201], [7.194, 8.65, 8.76], [6.41, 3.454, 6.795], [9.468, 9.722, 10.099], [6.801, 9.879, 6.484], [8.579, 5.2, 5.557], [4.311, 6.406, 8.943], [0.747, 1.709, 3.949], [2.511, 2.25, 5.987], [0.002, 9.388, 2.615], [6.385, 4.397, 4.117], [4.13, 1.672, 0.334], [0.646, 3.439, 1.887], [6.026, 1.131, 8.679]], "O": [[5.426, 9.324, 4.021], [9.876, 7.137, 4.011], [1.735, 6.18, 8.874], [8.774, 0.264, 7.754], [9.207, 1.319, 1.658], [1.489, 1.061, 1.105], [3.411, 10.043, 1.942], [4.612, 3.926, 1.602], [7.975, 2.733, 8.676], [3.373, 5.921, 1.043], [4.262, 4.061, 5.239], [3.411, 1.348, 8.256], [9.59, 7.265, 8.882], [6.547, 2.158, 2.042], [7.014, 5.938, 8.303], [1.046, 0.329, 7.767], [2.981, 3.937, 9.714], [8.985, 3.974, 0.357]], "Si": [[2.781, 6.07, 3.816], [9.693, 2.075, 4.974], [4.819, 6.422, 1.69], [3.799, 8.944, 0.815], [5.856, 6.205, 4.294], [9.443, 6.79, 5.514], [4.459, 0.708, 9.293], [9.014, 9.421, 1.521], [9.312, 3.331, 9.247], [6.411, 2.816, 8.361], [3.324, 7.984, 8.932], [8.102, 4.306, 3.94], [7.066, 10.23, 8.169], [1.629, 3.06, 3.262], [0.146, 5.989, 9.253], [4.339, 3.37, 0.132], [3.033, 1.2, 1.552], [6.247, 8.771, 2.759], [7.835, 1.422, 2.601], [2.651, 8.686, 5.726], [9.912, 4.715, 1.486], [0.723, 8.062, 3.442], [9.952, 4.561, 6.648], [2.738, 3.886, 5.759], [0.365, 0.041, 4.003], [8.587, 8.265, 9.688], [3.077, 5.185, 8.695], [5.853, 5.652, 9.452], [8.537, 9.74, 6.147], [7.62, 6.495, 1.809], [2.44, 0.963, 7.056], [5.665, 3.277, 5.336], [0.196, 2.012, 0.985], [10.116, 0.456, 8.871], [2.024, 6.497, 6.688], [1.941, 6.718, 1.043]]}}, "run_times": ["melt and quench on the learned potential PET-MAD-S 1.6 (with VASP's single points, to correct its pressure), 6 runs (98 to 100 atoms): 7,780 to 8,192 s each on 4 vCPUs (AMD EPYC).", "r²SCAN+rVV10 relaxation in VASP, 6 runs (98 to 100 atoms): 182 to 319 s each on 16 vCPUs (AMD EPYC, Intel Xeon).", "r²SCAN response to a field in VASP, 4 runs (98 to 100 atoms): 637 to 1,089 s each on 16 vCPUs (AMD EPYC).", "r²SCAN+rVV10 force constants in VASP, 4 runs (98 to 100 atoms): 307 to 546 s each on 16 vCPUs (AMD EPYC, Intel Xeon).", "r²SCAN+rVV10 elastic constants in VASP, 6 runs (98 to 100 atoms): 488 to 797 s each on 16 vCPUs (AMD EPYC, Intel Xeon).", "HSE06 levels in VASP, 4 runs (98 to 100 atoms): 73 to 151 s each on 16 vCPUs (AMD EPYC, Intel Xeon).", "r²SCAN optical spectrum in VASP, 4 runs (98 to 100 atoms): 421 to 556 s each on 16 vCPUs (AMD EPYC)."]}